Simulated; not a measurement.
{"film": "amorphous In–Zn oxide (In:Zn = 1:5)", "defect": "one added H", "series": "Added H atoms in amorphous In–Zn oxide (In:Zn = 1:5), from site to site", "method": "Plane-wave PAW DFT in our DFT code, at the one k-point (¼, ¼, ¼) and at the film's own fixed lattice. r²SCAN found the structures, with the middle of a smooth cutoff at 330 eV in the searches and then at 540 eV. HSE06, DD-PBE0 and HISS are single points at those structures, at 510 eV. DD-PBE0 has 1/ε∞ = 0.253 of exact exchange, by the film's calculated ε∞, and HISS is a double range-separated hybrid. An even number of electrons was relaxed without spin, and then tested for a lower magnetic state in r²SCAN, but in the hybrids only at saddles with a narrow gap. \"HSE06, relaxed\" is no single point, but has each structure converged again in HSE06. At each charge DFT relaxed starting structures about the site, and for a full shell that stayed there a learned potential proposed more. The lowest form at the site was taken, which needn't be the lowest in the cell. Where hops were searched, it then settled, step by step, into any lower minimum that it reaches with its electrons kept, either over less than 0.2 eV or, if that minimum is no hop away, by a way no higher than its lowest hop. Values are for the settled form unless they say otherwise. H was searched throughout one sphere, of radius 3.5 Å about an O, so its forms lie at different places. At +1 it's a hydroxyl. At −1 it was searched as H⁻ on metal, and separately as a hydroxyl beside two electrons that metals trap within 4.2 Å of the H, and a level takes the lower of those in each method unless it says otherwise. That second search mostly began by drawing two metals together as the O between them made way. It had no learned potential, hops or settling, so how fast its form arises is unknown, and charge 0 wasn't started from it. A hop moves an O or H by over 1.5 Å to another site, or changes what an H is bonded to. It keeps any trapped electrons at every minimum and saddle on its way, and in r²SCAN has a barrier back of at least 0.15 eV. Its barrier is r²SCAN's highest saddle over the start, with no zero-point energy or correction for images. Where it has several, those within 0.1 eV of that one were tested too, and some lower ones, as where its prefactor is large. Its rate adds the waiting time over any of them that lengthens the wait by a quarter or more in some method. An untested one may still be the slowest. A rate is along that one way, and counts no time in any minimum but the start. A hop's end may fall further. A single hop may be undone, so these aren't the activation energies of diffusion. Climbing-image nudged elastic bands (NEBs) ran towards the likeliest neighbouring minima. A saddle was sought at each hump, and any that converged was relaxed down both sides, until saddles, or NEBs with no hump, joined the two ends, or a few rounds had run. The lowest hops found are given, with each sort of end in turn. Rates are from harmonic transition-state theory with quantum modes and no thermal expansion, times Skodje and Truhlar's tunnelling factor for a parabolic barrier. A prefactor is one saddle's rate divided by exp(−barrier/kT), so it includes the zero-point energy, which the barrier leaves out. Every method's rate has r²SCAN's prefactor, in which any other mode within 15 cm⁻¹ of zero counts as 15. The modes are the whole cell's, at the lower cutoff. Structures and charges are r²SCAN's. In, Ga and Zn count as bonded to O within 2.65, 2.35 and 2.5 Å, and to H within 2.45, 2.2 and 2.25. A bond to O is broken or made if it passes that by 0.15 Å on both sides. Coordinates are in Å from the O, the vacant site, the H or the middle of two H.", "film's_making": "The film is modelled by 6 cubic, periodic and stoichiometric cells of 150 atoms, with no surface and no hydrogen of their own. A learned potential cooled each from a melt, at 30 K/ps from 1,900 to 700 K, at no pressure. Most compositions were cooled more slowly, but those like this one then tend to crystallise. 2 more of this film's cells were dropped for beginning to crystallise. r²SCAN relaxed the cells to zero pressure, though a cube keeps a shear stress of about 1 GPa, and aged them: it put a vacancy (neutral, and +2) or a proton at each O, or a hydride beside each metal atom, relaxed, undid that and relaxed again, and kept any form that was over 0.04 eV lower with no O–O or metal–metal bond. A wider search can still find lower ones. A sputtered or ALD film isn't made so, and its structure may differ.", "known_errors": "At 34 sites r²SCAN's search was repeated with twice the effort and another seed. Of their 50 lowest barriers, 37 stayed within 0.05 eV. The rest moved by a median of 24%, and three several-fold, mostly as the defect began in another form. At the full cutoff and with opposite finite differences, 12 hops' r²SCAN prefactors moved by 0.08 of a decade (root mean square; 20%), but the harmonic approximation itself wasn't tested. Converged again in cells eight times as large, in r²SCAN at the lower cutoff, 61 barriers moved by 0.10 eV (root mean square; 12% of their mean), and most where the defect rearranges the film widely. Nine more had saddles whose filled level lay over r²SCAN's conduction edge or within 0.3 eV of it, and at least four of those ionised. Even with their electrons kept at the defect, the nine fell by 25% on average (17% in HSE06 at those structures), and two by over 75%. At the same structures, 31 r²SCAN barriers differed in VASP by 0.05 eV (root mean square; 6%). Against the RPA at the same structures, 36 barriers of defects with H were on average 12% lower in r²SCAN, and 7 to 8% in HSE06 and DD-PBE0, while HISS's scattered by 12%. For 24 of bare vacancies, the root mean square difference was 5% in HSE06 and DD-PBE0, 10% in r²SCAN and 14% in HISS. ", "lab_check": "We found no measurement of single hops in a film, or of H⁻'s, so only H⁺'s long-range diffusion was tested. For H⁺ in crystalline In₂O₃, HSE06's diffusivity at 450 °C was 6 times the measured one, within our bar of 30 times, but its activation energy was 44% (0.21 eV) too high, which misses our bar of 25%. In amorphous InGaZnO₄, HSE06's diffusivity (a geometric mean of eight cells) was off from four measured ones by a factor of 12 (from the logarithms' root mean square), within the bar of 30, being about 12 times too low at 100 °C and 19 times too high at 400. Its activation energy was 54% (0.44 eV) over the slope through those four, which misses the bar of 25%, and the other methods' were 46 to 68% over. The search was widened after the first comparison, in which HSE06 had a factor of 14 and 61%. The four are from one study, by way of a later paper's figure, of films rich in H whose ratio we took to be 1:1:1, and don't lie on one line: deuterium's slope up to 200 °C is 0.89 eV, and H's from 300 °C is 1.29. In crystalline ZnO, where we set no bar as measured slopes disagree, HSE06's diffusivity at 300 °C was about 85 times two measured ones, which traps may lower. Models of films' anneals and transistors' drift that were built on like calculations have missed their tests against measurements.", "cell": {"atoms": "In12 Zn60 O78", "side_Å": 12.31, "film's_density_g/cm³": 5.92}, "site": "cell 1, site 129, an O that was chosen at random, apart from its cell's others", "charges": [{"charge": "+1", "start": {"hydrogen_is": "a hydroxyl", "hydrogen": [{"nearest_O_Å": 0.977, "next_O_Å": 1.93, "between_those_O_Å": 2.85, "nearest_O's_metals": "Zn at 1.99 Å (4 O), Zn at 2.00 Å (4 O), Zn at 2.08 Å (4 O)", "Bader_charge_e": 0.59}]}, "search": "16 relaxations at neighbouring places, 28 NEBs and 33 saddles", "hops": [{"hop": "the proton moves to another O", "saddles_on_the_way": 1, "H_moves_Å": [2.26], "film's_change": {"furthest_move": "Zn by 0.29 Å"}, "saddle": {"its_unstable_mode_moves_most": "H", "hydrogen": [{"nearest_O_Å": 1.185, "next_O_Å": 1.26, "between_those_O_Å": 2.39, "nearest_O's_metals": "Zn at 1.95 Å (4 O), Zn at 1.98 Å (4 O), Zn at 2.06 Å (4 O)", "Bader_charge_e": 0.6}], "atoms_within_3.5_Å_of_the_moving_H_xyz": "H 0.00 0.00 0.00; O 0.60 0.17 1.01; O -0.51 0.35 -1.10; Zn 0.48 1.91 -0.09; Zn -1.03 -0.42 1.90; Zn 1.22 -0.49 -1.88; Zn -2.38 1.24 -0.64; O -2.34 0.86 1.22; O 2.74 -1.09 -0.77; Zn 1.74 0.78 2.51; O 0.03 -1.85 -2.71; O -0.34 3.03 1.23; In -1.93 -0.79 -2.55; O -1.20 -2.40 1.94", "imaginary_wavenumber_cm⁻¹": 961}, "end": {"hydrogen_is": "a hydroxyl", "hydrogen": [{"nearest_O_Å": 0.973, "next_O_Å": 2.04, "between_those_O_Å": 2.68, "nearest_O's_metals": "Zn at 2.18 Å (4 O), Zn at 2.22 Å (4 O), Zn at 2.23 Å (4 O), In at 2.28 Å (6 O)", "Bader_charge_e": 0.56}]}, "end_over_the_start_eV": {"r²SCAN": 0.42, "HSE06": 0.45, "DD-PBE0": 0.45, "HISS": 0.51, "HSE06, relaxed": 0.45}, "barrier_eV": {"r²SCAN": 0.83, "HSE06": 0.85, "DD-PBE0": 0.86, "HISS": 0.94, "HSE06, relaxed": 0.85}, "barrier's_range_across_methods": {"eV": 0.11, "percent_of_their_mean": 13}, "zero-point_change_eV": -0.13, "rates": {"100 °C": {"prefactor_THz": 540.0, "log10_of_the_rate_per_second": {"r²SCAN": 3.5, "HSE06": 3.3, "DD-PBE0": 3.2, "HISS": 2.0, "HSE06, relaxed": 3.2}, "range_in_decades": 1.5, "H's_rate_over_D's": 5.3}, "250 °C": {"prefactor_THz": 140.0, "log10_of_the_rate_per_second": {"r²SCAN": 6.1, "HSE06": 6.0, "DD-PBE0": 5.9, "HISS": 5.1, "HSE06, relaxed": 5.9}, "range_in_decades": 1.1, "H's_rate_over_D's": 3.2}, "400 °C": {"prefactor_THz": 70.0, "log10_of_the_rate_per_second": {"r²SCAN": 7.6, "HSE06": 7.5, "DD-PBE0": 7.4, "HISS": 6.8, "HSE06, relaxed": 7.5}, "range_in_decades": 0.8, "H's_rate_over_D's": 2.5}}}, {"hop": "the proton moves to another O", "saddles_on_the_way": 1, "at_the_highest": "H turns on its O", "H_moves_Å": [3.47], "film's_change": {"furthest_move": "Zn by 0.95 Å", "move_over_0.5_Å": "4 Zn and 1 O", "bonds_broken": "5 Zn–O", "bonds_made": "4 Zn–O"}, "saddle": {"its_unstable_mode_moves_most": "H", "hydrogen": [{"nearest_O_Å": 0.967, "next_O_Å": 2.21, "between_those_O_Å": 2.93, "nearest_O's_metals": "Zn at 1.93 Å (4 O), Zn at 2.03 Å (4 O)", "Bader_charge_e": 0.55}], "atoms_within_3.5_Å_of_the_moving_H_xyz": "H 0.00 0.00 0.00; O -0.60 -0.57 0.49; Zn 1.86 -0.85 0.05; Zn -2.13 0.26 -0.33; O 1.81 1.07 0.67; O 1.33 -0.72 -1.88; O -1.25 1.39 -1.78; Zn -0.56 -2.60 0.41; Zn 1.22 0.61 2.51; Zn -0.04 0.28 -2.88; Zn 2.05 1.82 -1.20; O 1.41 -2.66 0.67; O -2.19 0.89 2.56", "imaginary_wavenumber_cm⁻¹": 291}, "end": {"hydrogen_is": "a hydroxyl", "hydrogen": [{"nearest_O_Å": 0.979, "next_O_Å": 1.81, "between_those_O_Å": 2.69, "nearest_O's_metals": "Zn at 1.93 Å (4 O), Zn at 2.02 Å (4 O), Zn at 2.23 Å (5 O)", "Bader_charge_e": 0.57}]}, "end_over_the_start_eV": {"r²SCAN": 0.97, "HSE06": 0.99, "DD-PBE0": 0.99, "HISS": 0.98, "HSE06, relaxed": 0.98}, "barrier_eV": {"r²SCAN": 1.16, "HSE06": 1.18, "DD-PBE0": 1.19, "HISS": 1.18, "HSE06, relaxed": 1.19}, "barrier's_range_across_methods": {"eV": 0.02, "percent_of_their_mean": 2}, "zero-point_change_eV": -0.02, "rates": {"100 °C": {"prefactor_THz": 69.0, "log10_of_the_rate_per_second": {"r²SCAN": -1.9, "HSE06": -2.2, "DD-PBE0": -2.2, "HISS": -2.1, "HSE06, relaxed": -2.2}, "range_in_decades": 0.3, "H's_rate_over_D's": 1.4}, "250 °C": {"prefactor_THz": 71.0, "log10_of_the_rate_per_second": {"r²SCAN": 2.7, "HSE06": 2.4, "DD-PBE0": 2.4, "HISS": 2.5, "HSE06, relaxed": 2.4}, "range_in_decades": 0.2, "H's_rate_over_D's": 1.3}, "400 °C": {"prefactor_THz": 73.0, "log10_of_the_rate_per_second": {"r²SCAN": 5.2, "HSE06": 5.0, "DD-PBE0": 5.0, "HISS": 5.0, "HSE06, relaxed": 5.0}, "range_in_decades": 0.2, "H's_rate_over_D's": 1.3}}}, {"hop": "the proton moves to another O", "saddles_on_the_way": 1, "H_moves_Å": [2.33], "film's_change": {"furthest_move": "O by 0.69 Å", "move_over_0.5_Å": "1 O", "bonds_broken": "1 Zn–O"}, "saddle": {"its_unstable_mode_moves_most": "H", "hydrogen": [{"nearest_O_Å": 1.206, "next_O_Å": 1.25, "between_those_O_Å": 2.4, "nearest_O's_metals": "Zn at 1.98 Å (4 O), Zn at 2.09 Å (4 O), In at 2.13 Å (5 O)", "Bader_charge_e": 0.6}], "atoms_within_3.5_Å_of_the_moving_H_xyz": "H 0.00 0.00 0.00; O 0.55 -0.30 1.03; O -0.40 0.78 -0.88; Zn 0.73 1.71 0.49; Zn -2.22 0.27 -0.44; Zn 2.01 -1.56 0.60; O -2.39 -1.72 -0.30; Zn -0.86 -2.84 -0.48; O -2.69 0.38 1.51; O 2.48 1.89 -0.22; In 0.06 -0.96 3.00; O 1.17 -2.90 -0.53; Zn 2.73 0.54 -1.61; O -0.26 2.73 1.73; Zn -0.78 2.28 -2.22; O 1.51 -0.41 -2.95", "imaginary_wavenumber_cm⁻¹": 1064}, "end": {"hydrogen_is": "a hydroxyl", "hydrogen": [{"nearest_O_Å": 0.97, "next_O_Å": 2.29, "between_those_O_Å": 2.76, "nearest_O's_metals": "Zn at 2.07 Å (4 O), Zn at 2.09 Å (4 O), In at 2.16 Å (5 O)", "Bader_charge_e": 0.57}]}, "end_over_the_start_eV": {"r²SCAN": 0.93, "HSE06": 1.02, "DD-PBE0": 1.02, "HISS": 1.07, "HSE06, relaxed": 1.02}, "barrier_eV": {"r²SCAN": 1.24, "HSE06": 1.34, "DD-PBE0": 1.35, "HISS": 1.46, "HSE06, relaxed": 1.33}, "barrier's_range_across_methods": {"eV": 0.22, "percent_of_their_mean": 16}, "zero-point_change_eV": -0.15, "rates": {"100 °C": {"prefactor_THz": 2300.0, "log10_of_the_rate_per_second": {"r²SCAN": -1.4, "HSE06": -2.7, "DD-PBE0": -2.8, "HISS": -4.4, "HSE06, relaxed": -2.7}, "range_in_decades": 3.0, "H's_rate_over_D's": 5.5}, "250 °C": {"prefactor_THz": 540.0, "log10_of_the_rate_per_second": {"r²SCAN": 2.8, "HSE06": 1.9, "DD-PBE0": 1.8, "HISS": 0.6, "HSE06, relaxed": 1.9}, "range_in_decades": 2.1, "H's_rate_over_D's": 3.3}, "400 °C": {"prefactor_THz": 260.0, "log10_of_the_rate_per_second": {"r²SCAN": 5.1, "HSE06": 4.4, "DD-PBE0": 4.3, "HISS": 3.5, "HSE06, relaxed": 4.4}, "range_in_decades": 1.7, "H's_rate_over_D's": 2.5}}}]}, {"charge": "−1", "start": {"hydrogen_is": "H on metal", "hydrogen": [{"nearest_O_Å": 2.564, "its_metals": "Zn at 1.62 Å (4 O), In at 2.07 Å (5 O)", "Bader_charge_e": -0.42}]}, "search": "22 relaxations at neighbouring places, 18 NEBs and 18 saddles", "ionising": "It can give electrons to the conduction band, as it becomes a hydroxyl. In r²SCAN the lowest such way found has its top 1.57 eV over the start. That is only an upper bound, and has no rate, since the band lies well over its true edge at this k-point.", "hops": [{"hop": "H moves among the metals", "saddles_on_the_way": 2, "at_the_highest": "a rearrangement on the way", "H_moves_Å": [1.66], "film's_change": {"furthest_move": "Zn by 1.12 Å", "move_over_0.5_Å": "3 Zn and 2 O", "bonds_broken": "5 Zn–O", "bonds_made": "4 Zn–O"}, "saddle": {"its_unstable_mode_moves_most": "H", "hydrogen": [{"nearest_O_Å": 2.425, "its_metals": "Zn at 1.97 Å (4 O), Zn at 2.04 Å (3 O)", "Bader_charge_e": -0.47}], "atoms_within_3.5_Å_of_the_moving_H_xyz": "H 0.00 0.00 0.00; Zn 1.44 -0.29 -1.32; Zn -0.52 -1.12 1.62; Zn 2.02 0.53 1.12; O 1.99 -1.36 0.28; In -1.32 1.23 -1.86; O -2.20 1.52 0.15; O -1.79 -0.89 -1.97; O 0.91 2.03 1.78; O -0.94 -2.66 0.54; O 0.67 1.15 -2.58; Zn -1.00 2.43 1.43; Zn 0.91 -2.99 -0.13; O 2.83 1.23 -0.75; Zn -2.48 -2.04 -0.49; O 0.01 -0.28 3.25; Zn -3.20 0.17 1.23", "imaginary_wavenumber_cm⁻¹": 260}, "end": {"hydrogen_is": "H on metal", "hydrogen": [{"nearest_O_Å": 2.459, "its_metals": "Zn at 1.64 Å (3 O), Zn at 1.99 Å (4 O)", "Bader_charge_e": -0.43}]}, "end_over_the_start_eV": {"r²SCAN": 0.45, "HSE06": 0.48, "DD-PBE0": 0.48, "HISS": 0.51, "HSE06, relaxed": 0.48}, "barrier_eV": {"r²SCAN": 0.63, "HSE06": 0.63, "DD-PBE0": 0.63, "HISS": 0.68, "HSE06, relaxed": 0.64}, "barrier's_range_across_methods": {"eV": 0.05, "percent_of_their_mean": 8}, "zero-point_change_eV": -0.05, "rates": {"100 °C": {"prefactor_THz": 4.9, "log10_of_the_rate_per_second": {"r²SCAN": 4.2, "HSE06": 4.2, "DD-PBE0": 4.1, "HISS": 3.6, "HSE06, relaxed": 4.1}, "range_in_decades": 0.7, "H's_rate_over_D's": 1.8}, "250 °C": {"prefactor_THz": 3.2, "log10_of_the_rate_per_second": {"r²SCAN": 6.5, "HSE06": 6.4, "DD-PBE0": 6.4, "HISS": 6.0, "HSE06, relaxed": 6.4}, "range_in_decades": 0.5, "H's_rate_over_D's": 1.5}, "400 °C": {"prefactor_THz": 2.6, "log10_of_the_rate_per_second": {"r²SCAN": 7.7, "HSE06": 7.7, "DD-PBE0": 7.7, "HISS": 7.4, "HSE06, relaxed": 7.7}, "range_in_decades": 0.4, "H's_rate_over_D's": 1.4}}}, {"hop": "from H on metal to a hydroxyl", "saddles_on_the_way": 1, "H_moves_Å": [2.0], "film's_change": {"furthest_move": "Zn by 0.60 Å", "move_over_0.5_Å": "1 Zn", "bonds_broken": "1 Zn–O", "bonds_made": "1 Zn–O"}, "saddle": {"its_unstable_mode_moves_most": "H", "hydrogen": [{"nearest_O_Å": 1.405, "next_O_Å": 2.75, "between_those_O_Å": 3.0, "nearest_O's_metals": "Zn at 1.96 Å (4 O), Zn at 1.97 Å (4 O), Zn at 2.05 Å (4 O)", "its_metals": "Zn at 1.66 Å (3 O), Zn at 2.25 Å (4 O)", "Bader_charge_e": 0.01}], "atoms_within_3.5_Å_of_the_moving_H_xyz": "H 0.00 0.00 0.00; O 0.65 -0.32 1.20; Zn 0.15 0.73 -1.48; Zn 0.92 1.63 1.24; Zn -0.40 -2.23 -0.20; Zn -0.81 -0.87 2.39; O -1.99 -1.70 0.84; Zn 2.42 -1.17 0.59; O 1.62 2.26 -0.60; O 1.60 -2.51 -0.53; O -0.49 -2.14 -2.14; O 1.53 0.04 -2.80; Zn 2.85 0.96 -1.59; Zn 1.46 -1.97 -2.39; O -0.56 2.25 -2.58; O -3.00 0.07 -1.79", "imaginary_wavenumber_cm⁻¹": 1046}, "end": {"hydrogen_is": "a hydroxyl", "hydrogen": [{"nearest_O_Å": 0.987, "next_O_Å": 2.57, "between_those_O_Å": 2.96, "nearest_O's_metals": "Zn at 2.01 Å (4 O), Zn at 2.05 Å (4 O), Zn at 2.23 Å (4 O)", "Bader_charge_e": 0.47}], "trapped_electrons": {"of_the_highest_filled_level": "Zn with 3 O has 16% (and gains 0.50 e)"}}, "end_over_the_start_eV": {"r²SCAN": 0.5, "HSE06": 0.57, "DD-PBE0": 0.63, "HISS": 0.96, "HSE06, relaxed": 0.54}, "barrier_eV": {"r²SCAN": 0.98, "HSE06": 1.1, "DD-PBE0": 1.12, "HISS": 1.35, "HSE06, relaxed": 1.09}, "barrier's_range_across_methods": {"eV": 0.37, "percent_of_their_mean": 33}, "zero-point_change_eV": -0.06, "rates": {"100 °C": {"prefactor_THz": 22.0, "log10_of_the_rate_per_second": {"HSE06": -1.5, "DD-PBE0": -1.8, "HISS": -4.9, "HSE06, relaxed": -1.4}, "range_in_decades": 3.5, "H's_rate_over_D's": 2.9}, "250 °C": {"prefactor_THz": 9.7, "log10_of_the_rate_per_second": {"HSE06": 2.4, "DD-PBE0": 2.2, "HISS": 0.0, "HSE06, relaxed": 2.5}, "range_in_decades": 2.5, "H's_rate_over_D's": 2.0}, "400 °C": {"prefactor_THz": 7.0, "log10_of_the_rate_per_second": {"HSE06": 4.6, "DD-PBE0": 4.5, "HISS": 2.8, "HSE06, relaxed": 4.7}, "range_in_decades": 1.9, "H's_rate_over_D's": 1.7}}, "notes": ["At the saddle, in r²SCAN, the highest filled level lies over the conduction edge or within 0.3 eV of it, so in a larger cell the band may take its electrons.", "At the end, in r²SCAN, HSE06, DD-PBE0, HISS and relaxed HSE06, the highest filled level lies over the conduction edge or within 0.3 eV of it, so in a larger cell the band may take its electrons."]}]}], "note_on_the_runs": "A run of rough relaxations has up to four, with the time of all and the steps of the longest.", "run_times": ["rough r²SCAN relaxations of a search, in our DFT code, 10 runs (151 atoms): 214 to 788 s each on 4 vCPUs (AMD EPYC, Intel Xeon).", "rough r²SCAN bands, with their saddles and descents, in our DFT code, 42 runs (151 atoms): 97 to 2,504 s each on 8 vCPUs (AMD EPYC, Intel Xeon).", "rough r²SCAN bands, with their saddles and descents, in our DFT code, 4 runs (151 atoms): 266 to 854 s each on 4 vCPUs (AMD EPYC, Intel Xeon).", "r²SCAN saddle search and single point, in our DFT code, 6 runs (151 atoms): 201 to 747 s each on 8 vCPUs (AMD EPYC, Intel Xeon).", "single points in HSE06, DD-PBE0, HISS, with the search for lower states, in our DFT code, 10 runs (151 atoms): 38 to 88 s each on one H100.", "HSE06 saddle search and single point, in our DFT code, 5 runs (151 atoms): 24 to 29 s each on one H100.", "r²SCAN relaxation and single point, in our DFT code, 5 runs (151 atoms): 213 to 321 s each on 8 vCPUs (AMD EPYC, Intel Xeon).", "HSE06 relaxation and single point, in our DFT code, 5 runs (151 atoms): 23 to 25 s each on one H100.", "the whole cell's rough r²SCAN force constants, by finite differences, in our DFT code, 7 runs (151 atoms): 149 to 168 s each on one H100."]}